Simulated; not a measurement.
{"formula": "FrAlCr2O8", "space_group": "P-3m1", "property": "Bader charges", "method": {"name": "r²SCAN+U (U = 1 eV on Cr), with Bader's analysis of the density", "program": "our DFT code", "known_error": "In our tests on over 100 crystals, our DFT code's and VASP's mean charges of an element differed by 0.01 e in the median, and by about 0.3 e at most, in perchlorates, where our DFT code's match a calculation with all the electrons."}, "notes": ["Sites are numbered by element in the order of the structure's list, and are given only where an element's atoms differ by 0.05 e or more.", "A Bader charge is not an oxidation state: in a salt it's usually smaller, and in an alloy it also counts how the atoms share the space.", "Our own script averages the atoms' charges, and gives any maximum of the density on a bond between two like atoms of a non-metal or metalloid to those atoms.", "The values leave out spin–orbit coupling.", "The remaining notes are on the crystal's structure and ground state.", "Nearly all the compounds of Fr from which the hull is built are copies of like elements' compounds, so a missing competing phase is likelier than usual.", "In our tests on oxides, the gap in r²SCAN with a U missed measured ones by 0.5 eV on average, and was about as often too wide as too narrow."], "values": {"mean_charges_e": {"Fr": 0.95, "Al": 2.62, "Cr": 2.24, "O": -1.01}, "charges_of_unlike_sites_e": {"O1": -0.83, "O2": -1.06}, "mean_basin_volumes_Å3": {"Fr": 38.5, "Al": 3.2, "Cr": 7.3, "O": 16.7}}, "structure": {"cell": {"a": 5.348, "c": 8.278}, "sites": [["Fr", "1a", 0, 0, 0], ["Al", "1b", 0, 0, 0.5], ["Cr", "2d", "1/3", "2/3", 0.304], ["O", "2d", "1/3", "2/3", 0.1104], ["O", "6i", 0.1643, 0.8357, 0.366]], "relaxed_in": "r²SCAN+U (U = 1 eV on Cr)", "starting_structure": "a guess, made by putting other elements into another crystal's structure, with its cell estimated from like compounds, by learned potentials and a fit to DFT's volumes"}, "ground_state": {"method": "r²SCAN+U", "program": "our DFT code", "energy_above_hull_meV_per_atom": 0, "magnetic_order": "none"}, "notes_on_the_results": {"notes": ["The basins leave out 7% of the cell, where the density is under 0.001 electrons per bohr³."]}, "run_times": {"this_property": ["Our DFT code, r²SCAN+U single point with Bader charges (12 atoms, 240 k-points): 35 s on 4 vCPUs (Intel Xeon)."]}}